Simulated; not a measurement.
{"formula": "Ca2CrO4", "space_group": "Pna2_1", "property": "band gap", "method": {"name": "HSE06, without phonons or spin–orbit coupling", "program": "dft", "known_error": "In our tests on 44 magnetic insulators of 3d metals, HSE06 missed the measured gap, mostly an edge of absorption, by 0.7 eV on average, and was usually too wide."}, "notes": ["Whether the gap is direct is judged in the zone of the magnetic cell, which is twice as large as the crystal's primitive cell and folds its bands.", "Excitations within a partly filled d shell can absorb light far below this gap.", "The remaining notes are on the crystal's structure and ground state.", "r²SCAN+U can choose the wrong magnetic order, or give one to a crystal that really has none."], "values": {"band_gap_eV": 3.63, "gap_type": "indirect, but nearly direct", "least_direct_gap_eV": 3.64, "sizes_of_the_largest_moments_within_atomic_spheres_μB": {"Cr": 1.56}}, "structure": {"cell": {"a": 6.842, "b": 9.593, "c": 5.467}, "sites": [["Ca", "4a", 0.0097, 0.2085, -0.0132], ["Ca", "4a", 0.164, 0.5601, 0], ["Cr", "4a", 0.1811, 0.9179, -0.0015], ["O", "4a", 0.0327, 0.0201, 0.6599], ["O", "4a", 0.1424, 0.5494, 0.4489], ["O", "4a", 0.2071, 0.7695, 0.8076], ["O", "4a", 0.2161, 0.3442, 0.7754]], "relaxed_in": "r²SCAN+U (U = 1 eV on Cr)", "starting_structure": "a guess, made by putting other elements into another crystal's structure, and relaxing or resizing it with learned potentials"}, "ground_state": {"method": "r²SCAN+U", "program": "dft", "energy_above_hull_meV_per_atom": 42, "band_gap_eV": 1.97, "magnetic_order": "antiferromagnetic"}, "run_times": {"this_property": ["HSE06 single point with band energies (56 atoms, 12 k-points, bands at 5 k-points, spin-polarised): 5.0 min on 32 vCPUs (Intel Xeon)."]}}